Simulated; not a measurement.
{"formula": "MgCoSn", "space_group": "Pnma", "property": "magnetic ground state among collinear orders", "method": {"name": "r²SCAN", "program": "dft", "known_error": "On metals of V to Ni other than oxides and halides in our tests, it told rightly whether a magnet has a net moment or is an antiferromagnet in 82 of 96, made strong magnets' net moments 14% too large on average, and gave moments to 13 of 22 that have no magnetic order. Its competing phases and elements may have used any of our builds. Put on one zero, their energies agreed within 0.13 meV per atom in nine of ten, but about one magnetic run in fifty ended in another state."}, "notes": ["The moments are spins alone, and a site's is that within a sphere whose radius is about 0.4 of its atom's shortest bond.", "The values with spin–orbit coupling rest on a further run, with no atom moved and the spins started along c. All the others leave it out.", "r²SCAN puts the magnetic metals Cr, Fe and Co too low in energy beside many of their compounds, so one that has been made can seem unstable, most of all where that element is among its competing phases. r²SCAN puts grey tin, the reference for Sn, about 0.1 eV per atom too far below white tin, the metal (against the real difference in Mehl et al., arXiv:2010.07168). So a metal's formation energy can be about 0.1 eV too high for each Sn atom, as our fit to measured intermetallics also finds, with a wide scatter. That changes its energy above the hull only where elemental Sn is a competing phase.", "Plain r²SCAN's moments in the antiferromagnetic metals that we tested were about right where the measured ones are large, but 1 to 2 μB too high where those are about 2 μB or less. Plain r²SCAN also gives moments, small or large, to many metals that have no magnetic order."], "caution": "Some of these results are doubtful; see the notes after them.", "values": {"magnetic_order": "antiferromagnetic", "kind_of_order_is_decided_in_this_method": true, "net_moment_μB_per_formula_unit": 0.0, "site_moments_μB": {"Co": [1.1, -1.1]}, "with_spin_orbit": {"sizes_of_spin_moments_μB": {"Co": 1.11}}, "without_it_on_the_same_k_points": {"sizes_of_spin_moments_μB": {"Co": 1.12}}, "list_of_orders": [{"order": "the ground state's order (spins opposed in half of the Co–Co pairs at 2.84 Å, all at 5.04 Å and all at 6.08 Å)", "energy_meV_per_magnetic_atom": -28}, {"order": "spins opposed in all of the Co–Co pairs at 2.84 Å, none at 5.04 Å and none at 6.08 Å (0.9 μB on Co)", "energy_meV_per_magnetic_atom": -17.4}, {"order": "spins opposed in half of the Co–Co pairs at 2.84 Å, half at 5.04 Å and all at 6.08 Å (0.8 μB on Co)", "energy_meV_per_magnetic_atom": -16.5}, {"order": "spins opposed in half of the Co–Co pairs at 2.84 Å, none at 5.04 Å and none at 6.08 Å (0.9 μB on Co)", "energy_meV_per_magnetic_atom": -15.6}, {"order": "parallel spins (0.3 μB on Co)", "energy_meV_per_magnetic_atom": 0}]}, "structure": {"cell": {"a": 8.445, "b": 4.308, "c": 6.147}, "sites": [["Mg", "4c", 0.1127, 0.25, 0.2108], ["Co", "4c", 0.3922, 0.25, 0.9811], ["Sn", "4c", 0.1565, 0.25, 0.7131]], "relaxed_in": "r²SCAN", "starting_structure": "a calculated one from the Open Quantum Materials Database"}, "ground_state": {"method": "r²SCAN", "program": "dft", "energy_above_hull_meV_per_atom": 87}, "notes_on_the_results": {"notes": ["By their coarse meshes of k-points, the list's energies can be several meV off.", "Spins are opposed in half of the Co–Co pairs at 2.83 Å. The spins form (011) layers 1.6 to 1.9 Å apart, two up and two down.", "This is the lowest state found from 15 collinear starts. The list's distances and energies, per Co, are from rougher runs with fewer k-points, on the structure relaxed from parallel spins. With the two compared states relaxed and with the full k-points, this state lies 43 meV per Co below the state without moments. The list leaves out further states, from −12.1 up.", "In its magnetic order, a distortion shifts atoms by up to 0.06 Å, which is averaged out in the structure that is given."]}}